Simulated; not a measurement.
{"property": "formation energy and charge levels of a defect in a 2D semiconductor or insulator", "host": "monolayer h-BN (honeycomb)", "formula": "BN", "defect": "F on a site of N beside F on a site of N", "symbol": "F_N–F_N", "series": ["Atoms on a site of N, beside another of the same, in monolayer h-BN, with what is put in changing", "Monolayers with F on the site of an anion beside F on the site of an anion, with the host changing"], "method": "Plane-wave PAW DFT in our DFT code, on a free-standing monolayer that repeats only in its plane, with no symmetry and no vibrations. r²SCAN+rVV10 made 88 rough relaxations in a cell of 50 sites at one k-point, from different sites, remade bonds, random moves and net spins, and from the lowest neutral shapes among 120 relaxations in a learned potential. The search had no starts from the learned potential PET-MAD. In 3,051 other cases its starts gave a neutral form over 0.1 eV (4% of a typical gap) below the other first starts' in 1.0%, and such a form of another defect in 2.4%. That test covered only neutral states. r²SCAN+rVV10 relaxed the lowest few at each charge in the main cell of 162 sites at Γ, and HSE06, which has no dispersion here, relaxed the lowest few of those, and each charge's shape at the next. r²SCAN+rVV10 also tried HSE06's lowest. rev-vdW-DF2 relaxed only r²SCAN+rVV10's lowest, or failing that HSE06's. Each of these three functionals has its own lattice, which is held. Forces were brought under 0.025 eV/Å. The charges from −2 to +2 were tried. The screened hybrid is a single point on HSE06's structure. It is r²SCAN with a share of exact exchange that follows the sheet's calculated screening, from 18% at short range to 100% at long range. Spin–orbit coupling is only in the values that name it, which are single points with any moment along the normal. Each listed charge's lowest state in the main cell was tested by our DFT code's search for lower electronic states. A charged cell is corrected to a lone defect by our own form of the dielectric-slab correction (after Komsa and others, Phys. Rev. X 4, 031044), with r²SCAN+rVV10's static polarisabilities and the far atoms' potentials. The large cell has 288 sites.", "lab_check_and_known_error": "This kind missed its lab check for levels, sites and ionisation energies, and passed it for the type of doping. The levels were measured by tunnelling in Mo and W dichalcogenides on substrates, while these sheets are free, and are themselves uncertain by 0.1 to 0.35 eV. With spin–orbit shifts added, HSE06's one-electron levels missed 21 measured depths by 0.30 eV on average (14% of the gap, against a mark of 10%), mostly by being shallower, and ordered 87% of clearly different pairs rightly. Its charge transition levels missed 12 by 0.29 eV (15%), the screened hybrid's by 0.27 (14%), and both ordered only 55% rightly. HSE06 had the measured type of doping in 24 of 26 cases, and the site, shape or spin in 10 of 14, some of them measured on thicker crystals, and two hosts' ionisation energies missed by 3% on average. Before doubtful measurements were set aside those were 25 of 29, 10 of 15 and, for three hosts, 6%. No formation energy was checked against a measurement. In r²SCAN+rVV10, and mostly in Mo and W dichalcogenides, a cell about twice as large moved formation energies and levels by 0.02 eV on average (under 1% of the mean energy or gap), though a shallow carrier's can move by 0.2. In that functional VASP repeated 49 formation energies to 0.02 eV on average (0.7% of their mean size), and 99 levels to under 0.01 eV (0.3% of the gap). In 59 cases from across this kind, a search with three times the starts found an HSE06 state that was over 0.1 eV lower (4% of a typical gap) at 10 of 195 charges, by up to 0.85 eV, though at none in a Mo or W dichalcogenide.", "definitions": "A defect counts as named while its guests stay near their sites and no other atom leaves its own by most of a bond. Other defects of the same atoms, such as swaps, weren't searched in full. Charge transition levels are thermodynamic, between the lowest shapes and spins found at each charge, and include the weakly screened energy of charging a sheet in vacuum. Of the band gaps, only the screened hybrid's and G₀W₀'s have that energy too, so a level just beyond another method's edge (a negative depth) can be inside a free sheet's gap. The screened hybrid's depths can be a few tenths of an eV too large, as its gap is mostly wider than G₀W₀'s and lacks spin–orbit coupling. A substrate or a dielectric would narrow the gap, and make donors and acceptors shallower. A carrier spreads over the cell if its mean weight on the outer half of the atoms is over 60% of that on all. A charge that is only such a carrier isn't counted, and a method that doesn't hold a charge has no value for its levels. A defect that is positive at mid-gap acts as a donor, and one that is negative as an acceptor, while a neutral one may still be a deep trap. There two charges are given where a level lies within 0.1 eV, and a neutral defect's spread carrier counts as given up. The screening length is 2π times the in-plane polarisability. One-electron levels are Kohn–Sham eigenvalues above that method's valence band, aligned by the far atoms with no charge correction. They're among the ten bands on either side of the last filled one, less those that spread over the cell. Without spin or spin–orbit coupling each holds two electrons. HSE06's solid reservoirs have r²SCAN+rVV10's cells, which are scaled to its own minimum unless they hold layers, chains or molecules. In a limit that is rich in one of the host's elements, the monolayer sets the other's, and no further compound is considered. A method in which the monolayer is unstable against its elements has no such limits. Heights count from the bent sheet, and nearest atoms are in Å from the defect's middle, with z along the normal. Moments are Hirshfeld's. A small v is a vacancy.", "notes": ["The bottom of this sheet's conduction band is a weakly bound state near the vacuum level, so depths from it are less sure.", "F_N–F_N(+2) fits the model of its charge poorly, so its correction is less sure.", "F_N–F_N(-1) bends or strains the whole cell, so its energy depends on the cell's size.", "At the charge -2, HSE06 didn't hold a further electron at the defect."], "host_values": {"lattice_constants_Å": {"HSE06": [2.495], "r²SCAN+rVV10": [2.499], "rev-vdW-DF2": [2.509]}, "bonds_in_HSE06_Å": {"B–N": [1.44]}, "band_gap_eV": {"HSE06": 5.67, "screened hybrid": 7.72, "r²SCAN+rVV10": 5.21, "rev-vdW-DF2": 4.36, "r²SCAN+rVV10 with spin–orbit coupling": 5.21, "G₀W₀ from r²SCAN, on HSE06's structure": 7.34}, "valence_band_from_the_vacuum_eV": {"HSE06": -6.57, "screened hybrid": -7.85, "r²SCAN+rVV10": -6.04, "rev-vdW-DF2": -5.97, "r²SCAN+rVV10 with spin–orbit coupling": -6.04}, "static_screening_length_in_r²SCAN+rVV10_Å": 8.6, "formation_energy_eV_per_formula_unit": {"HSE06": -2.67, "r²SCAN+rVV10": -2.69, "rev-vdW-DF2": -2.55}}, "formation_energy_when_neutral_eV": {"caution": "Some of these results are doubtful; see the notes after them.", "from F₂ gas and N₂ gas": {"HSE06": 3.86, "r²SCAN+rVV10": 3.75, "rev-vdW-DF2": 3.64, "r²SCAN+rVV10 in the large cell": 3.67}, "on the two limits": "They are lower bounds, since a guest's own compounds with the host's elements may form first, which can raise them by several eV.", "B-rich, with F from F₂ gas": {"HSE06": -1.48, "r²SCAN+rVV10": -1.62, "rev-vdW-DF2": -1.46}, "N-rich, with F from F₂ gas": {"HSE06": 3.86, "r²SCAN+rVV10": 3.75, "rev-vdW-DF2": 3.64}, "notes_on_the_results": {"caution": ["The defect bends or strains the whole cell, so its energies depend on the cell's size, and a substrate would change them."]}}, "energy_to_part_it_into_its_two_neutral_defects_eV": {"HSE06": 0.5, "r²SCAN+rVV10": 0.51, "rev-vdW-DF2": 0.49}, "charge_with_the_Fermi_level_at_mid_gap": {"HSE06": "0", "screened hybrid": "0", "r²SCAN+rVV10": "0", "rev-vdW-DF2": "0"}, "charges_stable_within_the_gap": {"HSE06": [1, 0, -1], "screened hybrid": [2, 1, 0, -1]}, "charge_transition_levels": [{"transition": "(+2/+1)", "from_the_vacuum_eV": {"HSE06": -7.05, "screened hybrid": -7.2, "r²SCAN+rVV10": -7.03, "rev-vdW-DF2": -7.04, "r²SCAN+rVV10 with spin–orbit coupling": -7.03, "r²SCAN+rVV10 in the large cell": -7.04}, "above_the_valence_band_eV": {"HSE06": -0.48, "screened hybrid": 0.64, "r²SCAN+rVV10": -0.99, "rev-vdW-DF2": -1.07, "r²SCAN+rVV10 with spin–orbit coupling": -0.99, "r²SCAN+rVV10 in the large cell": -1.0}, "below_the_conduction_band_eV": {"HSE06": 6.15, "screened hybrid": 7.08, "r²SCAN+rVV10": 6.19, "rev-vdW-DF2": 5.43, "r²SCAN+rVV10 with spin–orbit coupling": 6.19, "r²SCAN+rVV10 in the large cell": 6.2}}, {"transition": "(+1/0)", "from_the_vacuum_eV": {"HSE06": -5.05, "screened hybrid": -4.9, "r²SCAN+rVV10": -4.91, "rev-vdW-DF2": -5.22, "r²SCAN+rVV10 with spin–orbit coupling": -4.91, "r²SCAN+rVV10 in the large cell": -5.0}, "above_the_valence_band_eV": {"HSE06": 1.52, "screened hybrid": 2.94, "r²SCAN+rVV10": 1.14, "rev-vdW-DF2": 0.76, "r²SCAN+rVV10 with spin–orbit coupling": 1.13, "r²SCAN+rVV10 in the large cell": 1.05}, "below_the_conduction_band_eV": {"HSE06": 4.15, "screened hybrid": 4.78, "r²SCAN+rVV10": 4.07, "rev-vdW-DF2": 3.61, "r²SCAN+rVV10 with spin–orbit coupling": 4.07, "r²SCAN+rVV10 in the large cell": 4.16}}, {"transition": "(0/-1)", "from_the_vacuum_eV": {"HSE06": -1.43, "screened hybrid": -1.49, "r²SCAN+rVV10": -1.53, "rev-vdW-DF2": -1.71, "r²SCAN+rVV10 with spin–orbit coupling": -1.53, "r²SCAN+rVV10 in the large cell": -1.49}, "above_the_valence_band_eV": {"HSE06": 5.14, "screened hybrid": 6.36, "r²SCAN+rVV10": 4.51, "rev-vdW-DF2": 4.26, "r²SCAN+rVV10 with spin–orbit coupling": 4.51, "r²SCAN+rVV10 in the large cell": 4.55}, "below_the_conduction_band_eV": {"HSE06": 0.53, "screened hybrid": 1.36, "r²SCAN+rVV10": 0.69, "rev-vdW-DF2": 0.1, "r²SCAN+rVV10 with spin–orbit coupling": 0.69, "r²SCAN+rVV10 in the large cell": 0.65}}], "agreement_of_the_methods": "HSE06, r²SCAN+rVV10 and rev-vdW-DF2 agree on the sign of the formation energy from the elements, and span 0.22 eV, or 6% of the largest. HSE06, screened hybrid, r²SCAN+rVV10 and rev-vdW-DF2 agree on its charge at mid-gap. From the vacuum, the 4 functionals' (+2/+1) levels span 0.17 eV, or 3% of HSE06's gap. From the vacuum, the 4 functionals' (+1/0) levels span 0.32 eV, or 6% of HSE06's gap. From the vacuum, the 4 functionals' (0/-1) levels span 0.28 eV, or 5% of HSE06's gap.", "states": [{"charge": 2, "method": "HSE06", "net_spin_μB": 0, "structure": "One B lies 0.64 Å along the normal and 0.64 Å sideways from a site of B, with 1 F at 1.32 Å, 1 N at 1.43 Å and 1 B at 1.96 Å. One F lies 0.30 Å along the normal and 0.16 Å sideways from a site of N, with 2 B at 1.46 and 1.53 Å. One F lies 1.71 Å along the normal and 0.52 Å sideways from a site of B, with 1 B at 1.32 Å. A site of N is empty, and around it B–B is 2.59 Å, against 2.50 Å in the perfect sheet. The sheet bends by 0.3 Å across the cell. The F and the other F are 2.58 Å apart.", "Bader_charges_e": ["B +1.63", "F -0.87", "F -0.86"], "one_electron_levels_in_the_gap_eV": {"HSE06": ["2.13: empty, 77% on B, 18% on N, 5% on F", "3.65: empty, 75% on B, 20% on N", "4.28: empty, 75% on B, 19% on N, 6% on F", "4.86: empty, 73% on B, 24% on N", "5.08 (×2): empty, 60% on B, 26% on N, 14% on F", "5.31: empty, 70% on B, 27% on N", "5.60: empty, 72% on B, 27% on N"], "r²SCAN+rVV10 with spin–orbit coupling": ["1.34 (×2): empty", "2.92 (×2): empty", "3.53 (×2): empty", "4.11 (×2): empty", "4.33 (×2): empty", "4.46 (×2): empty", "4.64 (×2): empty", "4.85 (×2): empty", "4.98 (×2): empty", "5.01 (×2): empty"]}, "charge_correction_eV": 3.48, "nearest_atoms": ["B -0.70 0.18 0.67", "F 1.11 -1.09 -0.41", "F 0.13 0.04 1.69", "N -1.53 -0.89 0.20", "B 2.33 -0.30 -0.26", "B -1.56 1.85 0.11", "B 1.03 1.92 -0.01", "B 1.02 -2.59 -0.14", "B -2.83 -0.27 -0.03", "N 3.50 -1.03 -0.24", "N 2.26 -3.19 -0.15", "N 2.15 1.10 -0.17", "B -1.51 -2.36 0.13", "N -2.79 1.18 -0.06", "N -0.25 -3.11 0.04", "N 0.95 3.28 0.09", "N -1.52 3.27 0.13", "B 3.52 -2.48 -0.20", "B -0.31 4.04 0.13"], "next_states_found": [{"higher_by_eV": {"HSE06": 0.21}, "net_spin_μB": 0, "structure": "One B lies 0.18 Å along the normal and 0.92 Å sideways from a site of B, with 1 N at 1.33 Å and 2 B at 1.70 and 2.00 Å. One F lies 1.39 Å along the normal and 0.48 Å sideways from a site of N, with 1 B at 1.34 Å. From it, that site's other neighbours are 1 B at 2.70 Å. One F lies 0.18 Å along the normal and 0.13 Å sideways from a site of N, with 2 B at 1.52 Å. The sheet bends by 0.8 Å across the cell. The F and the other F are 2.88 Å apart."}]}, {"charge": 1, "method": "HSE06", "net_spin_μB": 1, "structure": "One B lies 0.68 Å along the normal and 0.73 Å sideways from a site of B, with 1 F at 1.35 Å, 1 N at 1.49 Å and 1 B at 1.77 Å. One F lies 0.33 Å along the normal and 0.17 Å sideways from a site of N, with 2 B at 1.48 and 1.50 Å. One F lies 1.72 Å along the normal and 0.60 Å sideways from a site of B, with 1 B at 1.35 Å. A site of N is empty, and around it B–B is 2.62 Å, against 2.50 Å in the perfect sheet. The sheet bends by 0.5 Å across the cell. The F and the other F are 2.58 Å apart.", "largest_moments_μB": ["B 0.44", "B 0.15", "B 0.11", "N 0.06"], "Bader_charges_e": ["B +1.45", "F -0.87", "F -0.88"], "one_electron_levels_in_the_gap_eV": {"HSE06": ["1.13: up, filled, 75% on B, 21% on N", "4.61: up, empty, 76% on B, 19% on N, 5% on F", "5.05: up, empty, 75% on B, 20% on N, 5% on F", "5.34: up, empty, 65% on B, 26% on N, 9% on F", "5.54: up, empty, 64% on B, 28% on N, 9% on F", "5.59: up, empty, 67% on B, 28% on N, 5% on F", "3.57: down, empty, 78% on B, 16% on N, 6% on F", "4.80: down, empty, 76% on B, 19% on N, 5% on F", "5.20: down, empty, 72% on B, 23% on N, 5% on F", "5.45: down, empty, 50% on B, 35% on N, 15% on F", "5.64: down, empty, 75% on B, 23% on N"], "r²SCAN+rVV10 with spin–orbit coupling": ["0.98: filled", "2.90: empty", "3.81: empty", "4.05: empty", "4.29: empty", "4.46: empty", "4.58: empty", "4.81: empty", "4.87: empty", "4.92: empty", "4.98: empty", "5.04 (×2): empty", "5.10: empty", "5.17: empty"]}, "charge_correction_eV": 0.85, "nearest_atoms": ["B -0.74 0.27 0.73", "F 1.10 -1.11 -0.51", "F 0.22 0.01 1.64", "N -1.56 -0.87 0.24", "B 0.95 1.84 -0.24", "B 2.33 -0.29 -0.39", "B -1.61 1.76 0.32", "B 1.00 -2.57 -0.18", "B -2.86 -0.27 -0.01", "B -1.53 -2.33 0.13", "N 3.49 -1.05 -0.34", "N 2.24 -3.20 -0.18", "N -0.27 -3.10 0.03", "N -2.86 1.16 -0.04", "N 0.94 3.23 -0.03", "N -1.54 3.22 0.29", "N 2.18 1.10 -0.35", "B 3.50 -2.49 -0.26", "B -0.32 3.96 0.17"], "next_states_found": [{"higher_by_eV": {"HSE06": 0.45}, "net_spin_μB": 1, "structure": "One B lies 0.49 Å along the normal and 0.68 Å sideways from a site of B, with 1 N at 1.44 Å and 1 B at 1.78 Å. One F lies 1.44 Å along the normal and 0.50 Å sideways from a site of N, with 1 B at 1.34 Å. From it, that site's other neighbours are 1 B at 2.69 Å. One F lies 0.42 Å along the normal and 0.18 Å sideways from a site of N, with 2 B at 1.50 Å. The sheet bends by 0.8 Å across the cell. The F and the other F are 2.88 Å apart."}]}, {"charge": 0, "method": "HSE06", "net_spin_μB": 0, "structure": "One F lies 1.74 Å along the normal and 1.11 Å sideways from a site of N, with 1 B at 1.34 Å. From it, that site's other neighbours are 2 B at 2.46 and 2.94 Å. One F lies 1.65 Å along the normal and 0.90 Å sideways from a site of N, with 1 B at 1.34 Å. From it, that site's other neighbours are 2 B at 2.75 and 2.90 Å. Around a taken site of N, B–B has closed from 2.50 to 1.95 Å. Around a taken site of N, B–B has closed from 2.50 to 2.00 Å. The two sites are 2.49 Å apart. The sheet bends by 0.9 Å across the cell. The F and the other F are 2.64 Å apart.", "Bader_charges_e": ["F -0.86", "F -0.87"], "one_electron_levels_in_the_gap_eV": {"HSE06": ["4.96: empty, 79% on B, 18% on N", "5.51: empty, 75% on B, 16% on N, 9% on F"], "r²SCAN+rVV10 with spin–orbit coupling": ["4.15 (×2): empty", "4.72 (×2): empty", "4.99 (×2): empty"]}, "nearest_atoms": ["F 0.56 -1.70 2.40", "F -0.44 0.71 1.98", "B 1.50 0.16 0.33", "B 0.31 2.37 -0.08", "B -1.69 2.36 -0.04", "B 0.57 -2.40 1.25", "B -0.36 -0.02 0.85", "N 1.57 1.59 0.05", "N -2.94 1.58 0.10", "N 2.82 -0.58 0.37", "N -1.70 -0.62 0.46", "N -0.67 -2.87 0.71", "N 1.81 -2.86 0.72", "N -1.89 3.78 -0.17", "N 0.52 3.78 -0.22", "B -2.96 0.13 0.28", "B 2.96 -2.04 0.49", "B -1.83 -2.06 0.49", "B -0.69 4.54 -0.23"], "next_states_found": [{"higher_by_eV": {"HSE06": 0.28}, "net_spin_μB": 0, "structure": "One F lies 1.71 Å along the normal and 0.83 Å sideways from a site of N, with 1 B at 1.34 Å. From it, that site's other neighbours are 2 B at 2.76 and 2.85 Å. One F lies 1.71 Å along the normal and 0.83 Å sideways from a site of N, with 1 B at 1.34 Å. From it, that site's other neighbours are 2 B at 2.76 and 2.85 Å. Around a taken site of N, B–B has closed from 2.50 to 2.00 Å. Around a taken site of N, B–B has closed from 2.50 to 1.99 Å. The two sites are 2.50 Å apart. The sheet bends by 0.9 Å across the cell. The F and the other F are 5.71 Å apart."}, {"higher_by_eV": {"HSE06": 0.54}, "net_spin_μB": 0, "structure": "One B lies 0.48 Å along the normal and 0.52 Å sideways from a site of N, with 1 F at 1.42 Å, 2 B at 1.68 and 1.83 Å and 1 N at 1.84 Å. One F lies 0.31 Å along the normal and 0.20 Å sideways from a site of N, with 2 B at 1.47 Å. One F lies 1.79 Å along the normal and 0.73 Å sideways from a site of B, with 1 B at 1.42 Å. From it, that site's other neighbours are 1 N at 2.57 Å. The sheet bends by 0.6 Å across the cell. The F and the other F are 2.74 Å apart."}]}, {"charge": -1, "method": "HSE06", "net_spin_μB": 1, "structure": "One F lies 1.78 Å along the normal and 0.94 Å sideways from a site of N, with 1 B at 1.34 Å. From it, that site's other neighbours are 2 B at 2.86 and 2.99 Å. One F lies 1.78 Å along the normal and 0.94 Å sideways from a site of N, with 1 B at 1.34 Å. From it, that site's other neighbours are 2 B at 2.86 and 2.99 Å. The two sites are 2.50 Å apart. Of the host's atoms, these have drawn together: B–B from 2.50 to 1.88 Å (×2). The sheet bends by 0.9 Å across the cell. The F and the other F are 5.96 Å apart.", "largest_moments_μB": ["B 0.46", "B 0.10", "B 0.10", "N 0.09"], "Bader_charges_e": ["F -0.88", "F -0.88"], "one_electron_levels_in_the_gap_eV": {"HSE06": ["0.04: up, filled, 83% on N, 16% on B", "0.17: up, filled, 87% on N, 13% on B", "0.29: up, filled, 85% on N, 15% on B", "1.03: up, filled, 84% on B, 12% on N", "4.09: up, filled, 76% on B, 20% on N", "0.11: down, filled, 82% on N, 16% on B", "0.18: down, filled, 86% on N, 13% on B", "0.33: down, filled, 85% on N, 14% on B", "1.19: down, filled, 84% on B, 12% on N"], "r²SCAN+rVV10 with spin–orbit coupling": ["0.08: filled", "0.13: filled", "0.19 (×2): filled", "0.31: filled", "0.35: filled", "0.99: filled", "1.13: filled", "3.73: filled", "5.07: empty"]}, "charge_correction_eV": 0.97, "nearest_atoms": ["F 0.82 -1.90 2.16", "F -1.24 1.66 -2.15", "B 1.85 -0.23 0.08", "B 0.72 1.72 -0.06", "B -0.02 -0.01 0.01", "B -1.81 2.02 -0.99", "B 0.84 -2.57 1.00", "N -1.42 -0.82 0.01", "N 3.18 -0.97 0.16", "N 0.74 3.24 -0.15", "N -1.70 3.40 -0.56", "N 2.09 -3.17 0.57", "N -2.88 1.22 -0.45", "N -0.39 -3.10 0.46", "N 2.07 1.19 0.01", "B -2.74 -0.19 -0.18", "B -1.54 -2.27 0.19", "B -0.44 4.04 -0.32", "B 3.28 -2.40 0.33"], "next_states_found": [{"higher_by_eV": {"HSE06": 0.26}, "net_spin_μB": 1, "structure": "One F lies 1.80 Å along the normal and 1.20 Å sideways from a site of N, with 1 B at 1.34 Å. From it, that site's other neighbours are 2 B at 2.60 and 3.04 Å. One F lies 1.76 Å along the normal and 1.03 Å sideways from a site of N, with 1 B at 1.34 Å. From it, that site's other neighbours are 2 B at 2.92 and 3.06 Å. Around a taken site of N, B–B has closed from 2.50 to 1.96 Å. The two sites are 2.50 Å apart. Of the host's atoms, these have drawn together: B–B from 2.50 to 1.83 Å. The sheet bends by 0.9 Å across the cell. The F and the other F are 2.61 Å apart."}]}], "lowest_neutral_shapes_of_the_search": [{"method": "r²SCAN+rVV10, roughly, in the small cell", "above_the_lowest_eV": 0.0, "net_spin_μB": 0, "structure": "One F lies 1.71 Å along the normal and 1.14 Å sideways from a site of N, with 1 B at 1.35 Å. From it, that site's other neighbours are 2 B at 2.44 and 2.91 Å. One F lies 1.63 Å along the normal and 0.94 Å sideways from a site of N, with 1 B at 1.35 Å. From it, that site's other neighbours are 2 B at 2.73 and 2.88 Å. Around a taken site of N, B–B has closed from 2.50 to 2.01 Å. Around a taken site of N, B–B has closed from 2.50 to 2.07 Å. The two sites are 2.50 Å apart. The sheet bends by 0.6 Å across the cell. The F and the other F are 2.61 Å apart."}, {"method": "r²SCAN+rVV10, roughly, in the small cell", "above_the_lowest_eV": 0.17, "net_spin_μB": 0, "structure": "One F lies 1.68 Å along the normal and 0.86 Å sideways from a site of N, with 1 B at 1.35 Å. From it, that site's other neighbours are 2 B at 2.74 and 2.81 Å. One F lies 1.69 Å along the normal and 0.86 Å sideways from a site of N, with 1 B at 1.35 Å. From it, that site's other neighbours are 2 B at 2.74 and 2.81 Å. Around a taken site of N, B–B has closed from 2.50 to 2.04 Å. Around a taken site of N, B–B has closed from 2.50 to 2.04 Å. The two sites are 2.50 Å apart. The sheet bends by 0.7 Å across the cell. The F and the other F are 5.63 Å apart."}, {"method": "r²SCAN+rVV10, roughly, in the small cell", "above_the_lowest_eV": 0.19, "net_spin_μB": 0, "structure": "One F lies 1.70 Å along the normal and 0.85 Å sideways from a site of N, with 1 B at 1.34 Å. From it, that site's other neighbours are 2 B at 2.73 and 2.76 Å. One F lies 1.62 Å along the normal and 0.78 Å sideways from a site of N, with 1 B at 1.34 Å. From it, that site's other neighbours are 2 B at 2.83 and 2.92 Å. Around a taken site of N, B–B has closed from 2.50 to 2.03 Å. The two sites are 2.50 Å apart. The sheet bends by 0.7 Å across the cell. The F and the other F are 5.26 Å apart."}], "run_times": ["r²SCAN+rVV10 single point in our DFT code (50 atoms): 9 s on 4 vCPUs (AMD EPYC).", "r²SCAN+rVV10 rough relaxations of the search, up to eight in turn, in our DFT code, 18 runs (50 atoms): 40 to 2,014 s each on 4 vCPUs (AMD EPYC 9755).", "relaxations with a learned potential, and not DFT (50 atoms): 14 s on one shared H100.", "r²SCAN+rVV10 single point in our DFT code, 6 runs (162 atoms): 28 to 133 s each on 16 vCPUs (AMD EPYC, AMD EPYC 9755, Intel Xeon 6975P-C).", "r²SCAN+rVV10 relaxation in our DFT code, 10 runs (162 atoms): 156 to 1,956 s each on 16 vCPUs (AMD EPYC 9755, Intel Xeon 6975P-C, Intel Xeon Platinum 8259CL).", "HSE06 single point in our DFT code (162 atoms): 16 s on one H200.", "HSE06 relaxation in our DFT code, 13 runs (162 atoms): 13 to 75 s each on one H100.", "HSE06 search for a lower electronic state in our DFT code, 4 runs (162 atoms): 27 to 33 s each on one H100.", "r²SCAN+rVV10 search for a lower electronic state in our DFT code, 4 runs (162 atoms): 164 to 243 s each on 16 vCPUs (AMD EPYC 9755).", "screened hybrid single point in our DFT code (162 atoms): 33 s on one H200.", "screened hybrid single point with a search for a lower electronic state in our DFT code, 4 runs (162 atoms): 38 to 85 s each on one H100.", "rev-vdW-DF2 single point in our DFT code (162 atoms): 27 s on 16 vCPUs (AMD EPYC).", "rev-vdW-DF2 relaxation with a search for a lower electronic state in our DFT code, 4 runs (162 atoms): 127 to 319 s each on 16 vCPUs (AMD EPYC 9755, Intel Xeon 6975P-C).", "r²SCAN+rVV10 spin–orbit single point in our DFT code (162 atoms): 14 s on one H200.", "r²SCAN+rVV10 spin–orbit single point with a search for a lower electronic state in our DFT code, 4 runs (162 atoms): 16 to 26 s each on one H100.", "r²SCAN+rVV10 single point in our DFT code (288 atoms): 11 s on one H200.", "r²SCAN+rVV10 relaxation in our DFT code, 4 runs (288 atoms): 20 to 67 s each on one H100."]}